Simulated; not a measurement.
{"formula": "Mn3F10", "space_group": "P-1", "property": "band gap", "method": {"name": "HSE06, without phonons or spin–orbit coupling", "program": "dft", "known_error": "In our tests on 44 magnetic insulators of 3d metals, HSE06 missed the measured gap, mostly an edge of absorption, by 0.7 eV on average, and was usually too wide."}, "notes": ["Whether the gap is direct is judged in the zone of the magnetic cell, which is twice as large as the crystal's primitive cell and folds its bands.", "HSE06 can hold up moments and open a false gap in a compound that is really a metal, as many with one d electron or a mixed valence are.", "The remaining notes are on the crystal's structure and ground state.", "r²SCAN+U can choose the wrong magnetic order, or give one to a crystal that really has none."], "values": {"band_gap_eV": 1.68, "gap_type": "indirect", "least_direct_gap_eV": 1.74, "sizes_of_the_largest_moments_within_atomic_spheres_μB": {"Mn": 3.28}}, "structure": {"cell": {"a": 6.231, "b": 7.494, "c": 9.498, "alpha": 111.33, "beta": 108.66, "gamma": 92.2}, "sites": [["Mn", "2i", 0.0688, 0.4845, 0.662], ["Mn", "2i", 0.1933, 0.0288, 0.8817], ["Mn", "2i", 0.2547, 0.9845, 0.4941], ["F", "1a", 0, 0, 0], ["F", "1d", 0.5, 0, 0], ["F", "2i", 0.0081, 0.2057, 0.5456], ["F", "2i", 0.0945, 0.5471, 0.2318], ["F", "2i", 0.1142, 0.9648, 0.2867], ["F", "2i", 0.1149, 0.7472, 0.759], ["F", "2i", 0.1952, 0.507, 0.508], ["F", "2i", 0.2519, 0.2767, 0.9776], ["F", "2i", 0.3314, 0.0245, 0.7079], ["F", "2i", 0.3284, 0.4686, 0.7847], ["F", "2i", 0.5123, 0.8223, 0.4625]], "relaxed_in": "r²SCAN+U (U = 1.7 eV on Mn)", "starting_structure": "a calculated one from the Materials Project"}, "ground_state": {"method": "r²SCAN+U", "program": "dft", "energy_above_hull_meV_per_atom": 89, "band_gap_eV": 0.33, "magnetic_order": "antiferromagnetic"}, "run_times": {"this_property": ["HSE06 single point with band energies (52 atoms, 8 k-points, bands at 4 k-points, spin-polarised): 86 s on 32 vCPUs (AMD EPYC)."]}}